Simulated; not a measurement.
{"formula": "LaNiPdAs2", "space_group": "P4/nmm", "property": "optical response and colour of a metal", "method": {"name": "r²SCAN", "program": "dft", "known_error": "In our tests on 21 metals, its reflectance near 633 nm missed the measured one by 4 percentage points in the median, but by 19 to 28 in copper, TiN and AuAl₂, and in an earlier test by 38 in VN."}, "notes": ["The spectrum is that of independent particles, without local fields or spin–orbit coupling. The free electrons' damping isn't calculated, but taken as 0.1 eV. The transitions between bands are smeared by 0.1 eV, and their lifetimes, which would smooth peaks and dips, are left out.", "A reflectance is a flat surface's at normal incidence, and the colour is that of its mirror reflection in daylight. They and ε are means over polarisations. The film is free-standing and has that mean ε, and the sunlight is AM1.5G. The sphere is far smaller than the wavelength, and a value for a range is a mean over photon energy.", "r²SCAN misplaces the f levels of La, so the transitions from or to them are unreliable.", "The lowest plasmon is taken as the first energy at which ε₁ rises through zero with an ε₂ under 2, or under 5 if that zero is sharp. The strongest peak of energy loss can lie far higher. Over 8 eV ε₁ often grazes zero, so the plasmon can be many eV wide, and another zero could have counted. Its energy hasn't been tested against measurement."], "values": {"unscreened_plasma_energy_of_free_electrons_eV": 3.68, "least_unscreened_plasma_energy_over_polarisations_eV": 2.87, "polarisation_of_plasmon_and_onset": "across c", "lowest_plasmon_eV": 15.57, "interband_onset_eV": null, "reflectance_percent": {"450 nm": 42, "550 nm": 42, "633 nm": 45, "650 nm": 46}, "permittivity_at_633_nm": {"ε1": 2.0, "ε2": 14}, "interband_ε2": {"0.5 eV": 54, "0.75 eV": 48, "1 eV": 33, "1.25 eV": 19, "1.5 eV": 16, "2 eV": 14, "3 eV": 13, "5 eV": 7.5}, "colour_CIELAB": {"L*": 71, "a*": 2, "b*": 0, "C*": 2}, "sunlight_absorbed_by_an_opaque_piece_percent": 47, "daylight_through_a_10_nm_film_percent": 33, "width_of_hyperbolic_range_eV": 0.0, "absorption_of_a_small_sphere_in_water_um2_per_um3": {"400 to 700 nm": 16, "700 to 1350 nm": 7.6}, "mean_interband_ε2_from_800_to_2500_nm": 32}, "structure": {"origin_choice": 2, "cell": {"a": 4.36, "c": 9.581}, "sites": [["La", "2c", 0.25, 0.25, 0.2562], ["Ni", "2c", 0.25, 0.25, 0.6064], ["Pd", "2a", 0.75, 0.25, 0], ["As", "2b", 0.75, 0.25, 0.5], ["As", "2c", 0.25, 0.25, 0.8539]], "relaxed_in": "r²SCAN", "starting_structure": "a guess, made by putting other elements into another crystal's structure, and relaxing or resizing it with learned potentials"}, "ground_state": {"method": "r²SCAN", "program": "dft", "energy_above_hull_meV_per_atom": 0, "magnetic_order": "none"}, "notes_on_the_results": {"notes": ["The free electrons' plasma energy is 3.68 eV (4.0 across c and 2.9 along c). The plasmon is given for light polarised across c, where the crystal conducts best. That polarisation's ε₁ first rises through zero at 1.62 eV, but with an ε₂ of 14 that is too damped to count as a plasmon. The lowest zero that is sharp, or has little loss, is the plasmon at 15.57 eV.", "For light polarised across c, the ε₂ of the transitions between bands is already over 1 at 0.3 eV, the lowest energy that is looked at, so no onset is given. A clear window, in which it stays under 1 just above the plasmon, is looked for only where the plasmon lies under 5 eV.", "At 633 nm, by axis, ε is 3.0 + 15i across c and −0.13 + 11i along c.", "The absorption of a small sphere of it in water has no strong, clear peak between 0.5 and 5 eV, but rises to 59 μm² per μm³ by 5 eV. The sphere's plasmon needs ε₁ near −3.5 and a small ε₂.", "From 4.35 eV to 6.55 eV, ε₁ is negative for one polarisation and positive for another, and that is the widest of several such stretches. But to count as hyperbolic it has to be larger in size than ε₂ in both, and no such range is 0.05 eV wide. Within that stretch it comes nearest at 4.95 eV, where ε is −0.91 + 7.9i across c and 0.78 + 7.0i along c."]}, "run_times": {"this_property": ["r²SCAN single point with independent-particle optics (10 atoms, 300 k-points, 75-point k-mesh for the optics, 176 bands, k·p interpolation between the k-points): 1.9 min on 4 vCPUs (AMD EPYC)."]}}